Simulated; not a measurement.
{"formula": "Hf4GeSe5", "space_group": "C2/m", "property": "band gap", "method": {"name": "HSE06, without phonons or spin–orbit coupling", "program": "dft", "known_error": "In our tests HSE06 closed several narrow gaps, of up to 0.3 eV, and an optical one of 0.75 eV. A zero can also be false where the real crystal has a lower symmetry."}, "notes": ["The calculation keeps the crystal's symmetry, so it could miss a gap that needs orbitals or charges to order, or atoms to pair."], "values": {"band_gap_eV": 0.0}, "structure": {"cell": {"a": 16.445, "b": 3.767, "c": 7.665, "beta": 102.09}, "sites": [["Hf", "4i", 0.1645, 0, 0.0814], ["Hf", "4i", 0.4977, 0, 0.7568], ["Ge", "2a", 0, 0, 0], ["Se", "2c", 0, 0, 0.5], ["Se", "4i", 0.3316, 0, 0.175], ["Se", "4i", 0.3336, 0, 0.6726]], "relaxed_in": "r²SCAN", "starting_structure": "a calculated one from the Alexandria database"}, "ground_state": {"method": "r²SCAN", "program": "dft", "energy_above_hull_meV_per_atom": 41, "band_gap_eV": 0.0, "band_gap_with_spin_orbit_eV": 0.0, "magnetic_order": "none"}, "run_times": {"this_property": ["HSE06 single point with band energies (10 atoms, 80 k-points, bands at 9 k-points): 31 s on 16 vCPUs (AMD EPYC)."]}}